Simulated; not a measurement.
{"molecule": "CrS2", "what": "The cross section and rate for the ionisation of chromium disulfide by electrons, with its polarisability, in the gas", "formula": "CrS2", "about": "Each species is calculated as one molecule in vacuum, in its lowest form found. Molecules are chosen to fill series, and some have never been made.", "series": ["The ions of MS2, in the gas", "The ions of CrSₙ, in the gas"], "method": {"structure": "The lowest form found of the neutral, a triplet, from starts that the learned potential OrbMol-v2 proposed. It was relaxed in ωB97X-D3(BJ), in PySCF.", "cross_section": "The binary-encounter-Bethe (BEB) model of Kim and Rudd (Phys. Rev. A 50, 3954), a formula with no fitted constant, on the binding and kinetic energies of Hartree–Fock orbitals from PySCF 2.15.1. Those are in def2-TZVP. The level with the largest share (55%) of the orbital that ωB97X-D3(BJ)'s ion lacks is moved to ωB97M-V's vertical ionisation energy, as is any that lies above that, and the others keep Hartree–Fock's energies, which are often too deep. The rates depend strongly on those levels, so they're rougher than the peak. It's the total over all the ions that a collision gives, but leaves out excitation followed by autoionisation. Orbitals of like energies are listed together. Atoms beyond Ne have that basis uncontracted, and SBKJC core potentials, after Huo and Kim (Chem. Phys. Lett. 319, 576). Ionisation from those cores is left out.", "on_G₀W₀'s_levels": "The same sum, on ωB97X-D3(BJ)'s orbitals in that basis, with their binding energies from PySCF's G₀W₀ (density-fitted, by analytic continuation), and with no level moved. Each estimates a band of the photoelectron spectrum, without spin–orbit coupling, though beyond about 20 eV a real band often breaks up into satellites. Levels that DFT puts deeper than 40 eV only keep DFT's energies, and are marked so. A level's make-up is Löwdin's, in the free atoms' orbitals. Each spin has levels of its own, which only roughly stand for the ion's multiplets.", "dipole_and_polarisability": "ωB97M-V without its VV10 term, in PySCF, with all electrons in x2c-TZVPPall and diffuse functions. The polarisability is the electronic part alone, from the dipole in small static fields."}, "checks_against_measurements": ["On 1 measured peak cross section of a transition metal's compound, BEB on Hartree–Fock's levels is off by 0.30 Å² (2.0%), but that is too few to judge. BEB on G₀W₀'s levels is off by 9.7%.", "The rates, and the cross sections away from the peak, aren't checked.", "On 23 measured first photoelectron bands of transition metals' compounds (mostly closed shells), G₀W₀ is off by a mean of 0.25 eV (2.6%) and at most 0.7 eV, which passes the limit of 5% that was set beforehand. Their deeper levels aren't checked.", "On 16 measured polarisabilities (of hydrides, halides, three metallocenes and OsO4), ωB97M-V is off by a mean of 0.31 Å³ (3.6%), which passes the limit of 6% that was set beforehand, as do its trends. It had no case like this one, so this counts as unchecked."], "doubts": ["Some of these results are doubtful; see the notes after them."], "vertical_ionisation_energy_eV": {"ωB97M-V": 8.69, "PBE0-D3(BJ)": 8.75, "r²SCAN-D4": 8.81, "B2GP-PLYP-D3(BJ)": 8.41, "CCSD(T)": 8.65}, "Hartree–Fock_orbitals_[binding_eV,kinetic_eV,electrons]": [[9.7, 19.5, 1], [9.7, 43.2, 1], [10.4, 19.3, 2], [10.9, 34.4, 1], [11.3, 30.0, 1], [11.3, 35.4, 1], [11.7, 28.0, 1], [12.3, 23.8, 1], [12.4, 18.9, 1, "moved to the ionisation energy"], [13.6, 124.2, 1], [14.0, 136.9, 1], [14.2, 116.7, 1], [14.9, 111.2, 1], [22.5, 16.0, 1], [23.0, 14.1, 1], [25.5, 14.7, 2], [61.6, 83.1, 3], [62.6, 83.7, 3], [97.2, 45.7, 2]], "BEB_cross_section_Å²": {"10 eV": 0.208, "12 eV": 1.16, "15 eV": 3.09, "20 eV": 5.7, "30 eV": 8.71, "50 eV": 10.7, "70 eV": 10.9, "100 eV": 10.3, "200 eV": 8.02, "500 eV": 4.68, "1000 eV": 2.84}, "its_peak": {"eV": 64, "Å²": 10.9}, "BEB_rate_coefficient_for_Maxwellian_electrons_m³_per_s": {"kT = 2 eV": {"value": 5.6e-16, "with_the_methods'_highest_and_lowest_ionisation_energies": [5.5e-16, 6e-16]}, "kT = 3 eV": {"value": 3.9e-15, "with_the_methods'_highest_and_lowest_ionisation_energies": [3.9e-15, 4.1e-15]}, "kT = 5 eV": {"value": 2.2e-14, "with_the_methods'_highest_and_lowest_ionisation_energies": [2.1e-14, 2.2e-14]}, "kT = 10 eV": {"value": 9.4e-14, "with_the_methods'_highest_and_lowest_ionisation_energies": [9.3e-14, 9.5e-14]}}, "on_G₀W₀'s_levels": {"G₀W₀_levels_[binding_eV,kinetic_eV,electrons,make-up]": [[8.8, 36.2, 1, "86% S 3p"], [9.2, 30.2, 1, "87% S 3p"], [9.8, 46.9, 1, "61% S 3p, 25% Cr 3d"], [10.0, 21.0, 1, "95% S 3p"], [10.3, 20.2, 1, "93% S 3p"], [10.5, 114.5, 1, "81% Cr 3d"], [10.6, 26.0, 1, "85% S 3p"], [10.7, 73.4, 1, "58% Cr 3d, 40% S 3p"], [10.8, 38.2, 1, "77% S 3p, 20% Cr 3d"], [10.9, 128.2, 1, "86% Cr 3d"], [11.0, 20.6, 1, "92% S 3p"], [11.3, 91.1, 1, "61% Cr 3d, 33% S 3p"], [11.4, 28.5, 1, "80% S 3p"], [11.9, 85.4, 1, "56% Cr 3d, 36% S 3p"], [20.0, 17.0, 1, "92% S 3s"], [20.4, 15.1, 1, "80% S 3s"], [20.9, 15.3, 1, "95% S 3s"], [21.2, 13.8, 1, "84% S 3s"], [51.9, 82.9, 2, "100% Cr 3p", "DFT's"], [52.8, 82.1, 1, "98% Cr 3p", "DFT's"], [56.4, 83.8, 3, "100% Cr 3p", "DFT's"], [82.4, 45.3, 1, "98% Cr 3s", "DFT's"], [86.3, 45.7, 1, "98% Cr 3s", "DFT's"]], "BEB_cross_section_Å²": {"10 eV": 0.179, "12 eV": 1.31, "15 eV": 3.44, "20 eV": 6.11, "30 eV": 9.48, "50 eV": 11.7, "70 eV": 11.9, "100 eV": 11.4, "200 eV": 8.9, "500 eV": 5.22, "1000 eV": 3.17}, "its_peak": {"eV": 66, "Å²": 12.0}, "BEB_rate_coefficient_for_Maxwellian_electrons_m³_per_s": {"kT = 2 eV": 6.1e-16, "kT = 3 eV": 4.3e-15, "kT = 5 eV": 2.3e-14, "kT = 10 eV": 1e-13}, "agreement": "Its first level, at 8.84 eV, is 2% above ωB97M-V's vertical ionisation energy. Its peak is 9% above that on Hartree–Fock's levels, and its rate at kT = 3 eV is 9% above theirs."}, "in_ωB97M-V": {"dipole_moment_D": 3.53, "mean_polarisability_Å³": "It has no value, since the dipole didn't change linearly with the field."}, "atoms_in_ωB97X-D3(BJ)_Å": "Cr 0.000 0.000 0.000; S -0.379 -2.011 0.153; S 1.620 0.858 0.923", "notes_on_the_results": {"doubts": ["Hartree–Fock settled in another electronic state than DFT's, so the sum on its levels is rougher than usual.", "In ωB97M-V, CrS2 is a mixture of spins (⟨S²⟩ is 2.83, against 2.00 for a pure triplet), and no energy is corrected for that.", "In B2GP-PLYP-D3(BJ), CrS2 slid away from the electronic state that it started in.", "In ωB97M-V, CrS2⁺ at the neutral's structure is a mixture of spins (⟨S²⟩ is 2.57, against 0.75 for a pure doublet), and no energy is corrected for that."]}, "run_times": ["ωB97X-D3(BJ) relaxations of a neutral species, with its vibrations, and its single points in four functionals and with spin–orbit coupling, and its ions at that structure, its Hartree–Fock orbitals and its dipole in small fields, in PySCF (3 atoms): 892 s on 4 vCPUs (AMD EPYC).", "ωB97X-D3(BJ) single points of a neutral and its cation, with the neutral's Hartree–Fock orbitals and G0W0 levels, in PySCF (3 atoms): 90 s on 4 vCPUs (AMD EPYC)."]}